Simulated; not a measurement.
{"formula": "CoAlF5", "space_group": "Immm", "property": "band gap", "method": {"name": "HSE06, without phonons or spin–orbit coupling", "program": "dft", "known_error": "In our tests on 44 magnetic insulators of 3d metals, HSE06 missed the measured gap, mostly an edge of absorption, by 0.7 eV on average, and was usually too wide."}, "notes": ["Those differ slightly, which adds to the error of any difference between the runs, and can by itself fail a check.", "Whether the gap is direct is judged in the zone of the magnetic cell, which is twice as large as the crystal's primitive cell and folds its bands.", "Excitations within a partly filled d shell can absorb light far below this gap.", "The remaining notes are on the crystal's structure and ground state.", "r²SCAN+U can choose the wrong magnetic order, or give one to a crystal that really has none."], "values": {"band_gap_eV": 5.19, "gap_type": "direct", "least_direct_gap_eV": 5.19, "sizes_of_the_largest_moments_within_atomic_spheres_μB": {"Co": 2.62}}, "structure": {"cell": {"a": 3.533, "b": 6.147, "c": 7.45}, "sites": [["Co", "2a", 0, 0, 0], ["Al", "2c", 0.5, 0.5, 0], ["F", "2d", 0.5, 0, 0.5], ["F", "4h", 0, 0.2968, 0.5], ["F", "4i", 0, 0, 0.2605]], "relaxed_in": "r²SCAN+U (U = 2.3 eV on Co)", "starting_structure": "a calculated one from the Materials Project"}, "ground_state": {"method": "r²SCAN+U", "program": "dft", "energy_above_hull_meV_per_atom": null, "band_gap_eV": 3.96, "magnetic_order": "antiferromagnetic"}, "notes_on_the_results": {"notes": ["The remaining notes are on the crystal's structure and ground state.", "The search for the ground state also went on from the structure and moments of another calculation of this crystal, which had ended lower than its usual starts, and whose times aren't counted here. That calculation began from the same starting structure."]}, "run_times": {"this_property": ["HSE06 single point with band energies (14 atoms, 32 k-points, bands at 2 k-points, spin-polarised): 22 s on 16 vCPUs (Intel Xeon).", "PBEsol+U single point (14 atoms, 18 k-points, spin-polarised): 7 s on 4 vCPUs (Intel Xeon).", "PBEsol+U single point (14 atoms, 18 k-points, spin-polarised): 7 s on 16 vCPUs (Intel Xeon).", "PBEsol+U search for the lowest filling of the orbitals (14 atoms, 18 k-points, spin-polarised, light settings): 65 s on 4 vCPUs (Intel Xeon).", "HSE06 single point with band energies (14 atoms, 32 k-points, bands at 2 k-points, spin-polarised): 2.8 min on 16 vCPUs (Intel Xeon).", "Together these used 57 vCPU-minutes."]}}